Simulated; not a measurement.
{"formula": "Sr2ScPd4Ge3", "space_group": "P-4m2", "property": "orbital make-up of the electronic states", "method": {"name": "r²SCAN, with Löwdin's projections of the states", "program": "our DFT code", "known_error": "In our tests on 61 crystals, our DFT code and VASP agreed within 0.05 eV on a centre and 1 point on a share nine times in ten, but another choice of orbitals often changes a share by 10 to 60% of itself, and typically moves a centre by 0.1 eV, or by 0.3 for an early metal's d and 0.7 for a metal's p."}, "notes": ["Our DFT code projects the states on free atoms' orbitals, made orthogonal by Löwdin's method, and our own script averages over energy, so counts and shares are approximate.", "A shell's centre is the mean energy of the middle 80% of its filled states, over all its element's atoms, and its marks are the means around their 10% and 90% points. Its count includes its share of the bonds, so a formally empty shell has one too.", "Energies are from the Fermi level, and states are counted down to −12 eV, or −17 for Sc 3d, Ge 4s and Ge 4p. A shell may have gaps between its marks, so its centre is a mean and needn't be a level. Weight in a distant band can pull a mark far out, and the centre too.", "Densities of states are of both spins, and are converged to about 5%, except beside narrow peaks and in dips. Those at the Fermi level are averaged over about 0.1 eV, so beside a steep edge they take in its tail.", "The rest of the states lies in shells that aren't named, such as most elements' outer s, or in no orbital, as between the atoms. Most metals' empty p shells aren't projected on, so their neighbours' counts and shares take in part of that weight.", "The empty d shell of Sr is projected on for the shares, and not for the counts.", "The d shells of Sr and Sc are wide enough to take in part of the neighbours' states, so their weight in the filled states and at the Fermi level can be too high."], "structure": {"cell": {"a": 4.317, "c": 10.89}, "sites": [["Sr", "2g", 0, 0.5, 0.2634], ["Sc", "1a", 0, 0, 0], ["Pd", "1c", 0.5, 0.5, 0.5], ["Pd", "1d", 0, 0, 0.5], ["Pd", "2g", 0, 0.5, 0.8536], ["Ge", "1b", 0.5, 0.5, 0], ["Ge", "2g", 0, 0.5, 0.6218]], "relaxed_in": "r²SCAN", "starting_structure": "a calculated one from the Alexandria database"}, "values": {"filled_shells": {"Sc 3d": {"electrons_per_atom": 1.8, "centre_eV": -2.22, "lower_mark_eV": -5.1, "upper_mark_eV": -0.2}, "Pd 4d": {"electrons_per_atom": 9.3, "centre_eV": -3.53, "lower_mark_eV": -4.7, "upper_mark_eV": -2.2}, "Ge 4s": {"electrons_per_atom": 1.5, "centre_eV": -8.79, "lower_mark_eV": -9.8, "upper_mark_eV": -3.3}, "Ge 4p": {"electrons_per_atom": 3.2, "centre_eV": -2.87, "lower_mark_eV": -5.0, "upper_mark_eV": -0.4}}, "states_at_the_fermi_level_per_eV_per_atom": 0.44, "mean_states_per_eV_per_atom_in_ranges_from_the_fermi_level": {"−1.5 to 0 eV": 0.48, "−0.3 to 0 eV": 0.51, "0 to 0.3 eV": 0.49, "0 to 1.5 eV": 0.51}, "shares_at_the_fermi_level_percent": {"Ge 4p": 33, "Pd 4d": 21, "Sr 4d": 17, "Sc 3d": 14, "Ge 4s": 3, "the rest": 12}, "states_at_the_fermi_level_per_eV_per_atom_of_its_element": {"Sr 4d": 0.39, "Sc 3d": 0.61, "Pd 4d": 0.23, "Ge 4s": 0.039, "Ge 4p": 0.49}}, "ground_state": {"method": "r²SCAN", "program": "our DFT code", "energy_above_hull_meV_per_atom": 55, "magnetic_order": "none"}, "notes_on_the_results": {"notes": ["Within 1.5 eV of the Fermi level the density of states, per eV and atom and averaged over about 0.1 eV, is highest (0.72) at −0.35 eV. Within 1.5 eV of the Fermi level it is lowest (0.29) at −1.30 eV."]}, "run_times": {"this_property": ["Our DFT code, r²SCAN single point with density of states, 2 runs (10 atoms, 256 k-points, 1,350-point k-mesh for the density of states): 36 to 39 s each on 16 vCPUs (AMD EPYC).", "Of these, the runs added for the analysis of the shells (methods run: r²SCAN) used 9.6 vCPU-minutes.", "Of these, the runs added for the analysis of the Fermi level (methods run: r²SCAN) used 10 vCPU-minutes.", "A calculation may also rest on runs that weren't added for it."]}}